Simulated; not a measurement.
{"formula": "Na3PuO4(OH)2", "space_group": "Fdd2", "property": "electric field gradients and quadrupole couplings", "method": {"name": "r²SCAN+U (U = 1 eV on Pu)", "program": "dft", "known_error": "In our tests on 74 crystals, none a known magnet or with a U, 83 quadrupole couplings lay typically 10% from the measured ones, but small ones can be far off, and in four salts with nearly degenerate d orbitals Fe's Mössbauer splittings were mostly 1.6 to 3 times too large."}, "notes": ["The gradients are for atoms at rest. Vzz is the tensor's principal value of largest size. A coupling is the size of eQVzz/h, for the isotope's tabulated quadrupole moment Q (Stone, IAEA, INDC(NDS)-0833, 2021). A site's number counts its element's sites in the structure's order.", "Spin–orbit coupling is left out, which can move the gradients at and beside Pu. In our tests it moved some heavy elements' by next to nothing, and Bi's in Bi₂Se₃ by over half.", "The gradients are those of the magnetic state, whose order, uneven filling of the orbitals or slight distortion can give a site a gradient or an asymmetry that the structure's symmetry forbids. Where it makes a site's atoms differ, the largest is given. An NQR line leaves out the hyperfine field of that order, which would split it.", "Our tests had no ²H. Where water or a CH₃, NH₃ or NH₄ group turns, a measured coupling is an average, and can be far smaller.", "The remaining notes are on the crystal's structure and ground state.", "With spin–orbit coupling a gap in r²SCAN+U is usually too narrow, so it needn't be nearer the real one than the gap without.", "r²SCAN+U can choose the wrong magnetic order, or give one to a crystal that really has none."], "caution": "Some of these results are doubtful; see the notes after them.", "values": {"sites": {"Na1": {"Vzz_1e21_V_per_m2": 0.47, "asymmetry": 0.89, "Vzz_axis": "at 46° to its shortest bond (to O)", "isotope": "23Na", "quadrupole_coupling_size_MHz": 1.17, "highest_NQR_line_MHz": 0.658}, "Na2": {"Vzz_1e21_V_per_m2": -1.01, "asymmetry": 0.98, "isotope": "23Na", "quadrupole_coupling_size_MHz": 2.54, "highest_NQR_line_MHz": 1.46}, "Pu": {"Vzz_1e21_V_per_m2": null}, "O1": {"Vzz_1e21_V_per_m2": 11.2, "asymmetry": 0.41, "isotope": "17O", "quadrupole_coupling_size_MHz": 6.95, "highest_NQR_line_MHz": 2.02}, "O2": {"Vzz_1e21_V_per_m2": 6.03, "asymmetry": 0.55, "isotope": "17O", "quadrupole_coupling_size_MHz": 3.73, "highest_NQR_line_MHz": 1.06}, "O3": {"Vzz_1e21_V_per_m2": 6.02, "asymmetry": 0.62, "isotope": "17O", "quadrupole_coupling_size_MHz": 3.72, "highest_NQR_line_MHz": 1.05}, "H": {"Vzz_1e21_V_per_m2": 4.09, "asymmetry": 0.04, "isotope": "2H", "quadrupole_coupling_size_MHz": 0.283, "highest_NQR_line_MHz": 0.215}}}, "structure": {"cell": {"a": 5.92, "b": 19.962, "c": 10.179}, "sites": [["Na", "8a", 0, 0, 0], ["Na", "16b", -0.0033, 0.0909, 0.658], ["Pu", "8a", 0, 0, 0.335], ["O", "16b", 0.0575, 0.1793, 0.0976], ["O", "16b", 0.107, 0.1977, 0.7152], ["O", "16b", 0.1095, 0.198, 0.4536], ["H", "16b", 0.0049, 0.1376, 0.1356]], "relaxed_in": "r²SCAN+U (U = 1 eV on Pu)", "starting_structure": "a guess, made by putting other elements into another crystal's structure, and relaxing or resizing it with learned potentials"}, "ground_state": {"method": "r²SCAN+U", "program": "dft", "energy_above_hull_meV_per_atom": 2, "magnetic_order": "ferromagnetic", "kind_of_order_is_decided_in_this_method": false}, "notes_on_the_results": {"notes": ["In 10²¹ V/m², Vzz comes out as −73.2 (asymmetry 0.24) at Pu. That isn't given as a value, since the f shell may be partly filled, and this calculation can't be relied on for which of its orbitals are filled.", "Where the asymmetry is near 1, Vzz's sign and axis say little.", "The remaining notes are on the crystal's structure and ground state.", "The ground state's moments on plutonium are the spins alone, without the orbital moments that spin–orbit coupling brings. The real moments on plutonium, and their order, may be quite different, or they may vanish.", "The magnetic order is undecided, since the lowest states are too close to rank with confidence.", "The electrons with a U may settle in several states, and this is the lowest that a search found in this cell."]}, "run_times": {"this_property": ["r²SCAN+U single point with electric field gradients (24 atoms, 135 k-points, spin-polarised): 30 s on 16 vCPUs (AMD EPYC)."]}}